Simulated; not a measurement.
{"formula": "VRh4Pt2", "space_group": "C2/m", "property": "relaxed structure and formation energy", "method": {"name": "r²SCAN", "program": "dft", "known_error": "On alloys and other crystals with few anions or none in our tests, it missed measured formation enthalpies by 0.05 eV per atom and volumes by 1.5% on average. Its competing phases and elements may have used any of our builds. Put on one zero, their energies agreed within 0.13 meV per atom in nine of ten, but about one magnetic run in fifty ended in another state."}, "notes": ["A learned potential took the relaxation's first steps, and DFT finished it. No distortion of lower symmetry was looked for, except any that an order of spins or orbitals brings, so the crystal may be unstable against one.", "The values with spin–orbit coupling rest on a further run, with no atom moved. All the others leave it out.", "The hull is built from a list of measured and predicted phases of these elements, in the same method. Most of those were relaxed by a learned potential and then loosely by DFT, which in a few left the potential's cell as it was.", "In our tests the cohesive energies of 22 transition metals missed by 0.4 eV per atom on average, and a compound carries its elements' errors in proportion.", "The states at the Fermi level are averaged over about 0.1 eV.", "A label such as Rh1 counts that element's sites, in the structure's order.", "The formation energy is relative to bcc V, fcc Rh and fcc Pt.", "Our list of phases has no other structure of this formula, so none was compared."], "structure": {"cell": {"a": 8.574, "b": 3.83, "c": 6.029, "beta": 97.96}, "sites": [["V", "2a", 0, 0, 0], ["Rh", "4i", 0.1409, 0, 0.4178], ["Rh", "4i", 0.4329, 0, 0.2887], ["Pt", "4i", 0.2884, 0, 0.8609]], "relaxed_in": "r²SCAN", "before_relaxation": {"source": "a calculated one from the Alexandria database", "space_group": "C2/m", "cell": {"a": 8.651, "b": 3.87, "c": 6.08, "beta": 97.99}, "sites": [["V", "2a", 0, 0, 0], ["Rh", "4i", 0.1408, 0, 0.4181], ["Rh", "4i", 0.4327, 0, 0.2878], ["Pt", "4i", 0.2882, 0, 0.861]]}}, "values": {"formation_energy_eV_per_atom": -0.282, "energy_above_hull_meV_per_atom": 39, "cohesive_energy_eV_per_atom": 5.68, "band_gap_eV": 0.0, "states_at_fermi_level_per_eV_per_atom": 0.89, "unenhanced_sommerfeld_coefficient_mJ_per_K2_per_mol_of_atoms": 2.11, "density_g_per_cm3": 14.44, "volume_Å3_per_atom": 14.01, "magnetic_order": "none", "formation_energy_with_spin_orbit_eV_per_atom": -0.281, "band_gap_with_spin_orbit_eV": 0.0, "states_at_fermi_level_with_spin_orbit_per_eV_per_atom": 0.92, "dimensions_of_bonding": 3, "is_polar": false, "nearest_neighbours_Å": {"V–Rh": 2.64, "Rh–Rh": 2.65, "Rh–Pt": 2.67}, "neighbours": {"V": "6 Rh (2 at 2.64 and 4 at 2.70 Å) and 6 Pt (4 at 2.69 and 2 at 2.72 Å) [cuboctahedron]", "Rh1": "1 V at 2.64 Å, 8 Rh at 2.66 to 2.76 Å and 3 Pt (2 at 2.67 and 1 at 2.79 Å) [cuboctahedron]", "Rh2": "6 Rh at 2.65 to 2.74 Å, 4 Pt (1 at 2.67, 1 at 2.70 and 2 at 2.76 Å) and 2 V at 2.70 Å [cuboctahedron]", "Pt": "7 Rh at 2.67 to 2.79 Å, 2 Pt at 2.69 Å and 3 V (2 at 2.69 and 1 at 2.72 Å) [cuboctahedron]"}, "shortest_distances_of_other_pairs_Å": {"V–V": 3.83}, "lowest_mixture_of_other_formulas": [{"formula": "VRh4Pt4", "space_group": "I4/mmm", "share_of_atoms": 0.643, "formation_energy_eV_per_atom": -0.308, "structure_is_from": "our own calculations"}, {"formula": "VRh5", "space_group": "Cmmm", "share_of_atoms": 0.214, "formation_energy_eV_per_atom": -0.291, "structure_is_from": "OQMD"}, {"formula": "VRh3", "space_group": "P6_3/mmc", "share_of_atoms": 0.143, "formation_energy_eV_per_atom": -0.424, "structure_is_from": "the Materials Project"}], "energy_above_that_mixture_meV_per_atom": 39}, "notes_on_the_results": {"notes": ["The VRh₃ in the mixture lies 9 meV per atom below a measured form, which is in space group Pm-3m (COD 1523066).", "No lower state came from starting with parallel or opposed spins. The first, coarse run had moments, which died in the relaxation."]}, "run_times": {"relaxation_and_ground_state": ["The learned potential PET-OMat, first guess at the structure, which DFT may not use (7 atoms): 13 s on 4 vCPUs (AMD EPYC).", "r²SCAN single point, 18 runs (7 atoms): from 9 s (384 k-points, light settings) to 43 s (360 k-points, spin-polarised, light settings) on 4 vCPUs (AMD EPYC), summing to 8.1 min.", "r²SCAN single point, 3 runs: from 9 s (7 atoms, 972 k-points) to 17 s (14 atoms, 192 k-points, spin-polarised, light settings) on 16 vCPUs (AMD EPYC), summing to 42 s.", "r²SCAN relaxation, 2 runs (7 atoms, 400 k-points, spin-polarised, 5 steps): 19 to 20 s each on 16 vCPUs (AMD EPYC).", "r²SCAN single point with band energies (7 atoms, 480 k-points, bands at 593 k-points): 14 s on 16 vCPUs (AMD EPYC).", "r²SCAN single point with density of states (7 atoms, 240 k-points, 1,920-point k-mesh for the density of states): 10 s on 16 vCPUs (AMD EPYC).", "r²SCAN+SOC single point with density of states (7 atoms, 240 k-points, 1,920-point k-mesh for the density of states): 36 s on 16 vCPUs (AMD EPYC).", "Together these used 71 vCPU-minutes."]}}